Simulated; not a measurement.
{"material": "amorphous La₀.₇Si₀.₃O₁.₆₅ on 4H-SiC", "family": "amorphous insulators on GaN and silicon carbide", "design": {"channel": "4H-SiC", "host": "La", "guest": "Si", "share": 0.3, "nitrogen": 0}, "what": "one cell of amorphous La₀.₇Si₀.₃O₁.₆₅", "formula": "La26O61Si11", "method": "Quenched from the melt with the learned potential PET-MAD, which also gave the vibrations, and relaxed with its cell in r²SCAN (our DFT code). The gap with vibrations is from one snapshot, so its difference from the gap at rest is noisy. A gap is at Γ. It passes over one filled level for every 20 anions, and up to as many empty ones that are spread over fewer than ten atoms. The optical permittivity is from r²SCAN in VASP.", "check_against_measurements": {"summary": "Barriers for holes were compared with 18 photoemission values from three groups, mostly of simple oxides on GaN. A change of insulator within one group's values was 0.63 eV off, against 1.03 eV for predicting no change, but among the metal oxides alone it was hardly better than predicting no change. Barriers for electrons failed the same check (1.6 eV off, no better than no change), and oxynitrides, the interface's own dipole and the other properties are unchecked.", "properties": {"barrier for holes": {"bar": "missed, with an error in a change of 0.63 eV, where 0.5 was allowed and predicting no change gives 1.03", "least_change_taken_as_resolved": "0.65 eV"}}, "failed": {"barrier for electrons": "an error in a change of 1.63 eV, against a bar of 0.50 and 1.60 for predicting no change"}}, "known_limit": "Against 12 measured cases on GaN and SiC, ten of this method's conduction edges were within about 0.8 eV, as often high as low. MgO's was about 3 eV too low, and that of an oxide of Al and Ti 1.5 eV too high. So a change in the barrier for electrons between insulators was no better than predicting none.", "caveats": ["By our own rule, a cell is partly crystallised if its cations' strongest Bragg peak is over half a perfect crystal's. Glassy ones have 0.15 to 0.4 of it, and some lie between.", "The hybrid's gaps of these glasses can miss those of real films by about 2 eV either way. Silica's is 9.9 eV against a measured 8.9 (Afanas'ev and Stesmans, 2000), and MgO's barriers on GaN are 2.3 eV for holes and 0.1 for electrons, against a measured 1.2 and 2.8 (Supardan and colleagues, 2019)."], "quench_ps": 13.8, "partly_crystallised": false, "density_g_cm3": 5.293, "optical_permittivity_zz": 3.641, "gap_ev": {"r2scan": 4.277, "hse06": 5.364, "dielectric_dependent_pbe0": 6.33, "dielectric_dependent_pbe0_with_vibrations": 6.1}, "cations": {"La": {"anions_around": 7.115, "median_bond_angstrom": 2.522}, "Si": {"anions_around": 4.0, "median_bond_angstrom": 1.628}}, "largest_force_left_ev_angstrom": 0.031, "structure_from_learned_potential": {"lattice_angstrom": [[11.56, 0.0, 0.0], [0.0, 11.56, 0.0], [0.0, 0.0, 11.56]], "sites_fractional": [["La", 0.6312, 0.449, 0.6853], ["O", 0.9618, 0.5929, 0.537], ["O", 0.0708, 0.5813, 0.338], ["Si", 0.9618, 0.645, 0.4072], ["La", 0.0408, 0.463, 0.6849], ["La", 0.6324, 0.8953, 0.7831], ["Si", 0.8804, 0.4425, 0.8925], ["La", 0.6629, 0.5294, 0.2893], ["O", 0.5607, 0.528, 0.1096], ["O", 0.3053, 0.1238, 0.0236], ["O", 0.0402, 0.3299, 0.2075], ["La", 0.2151, 0.168, 0.2135], ["O", 0.4911, 0.9074, 0.6092], ["O", 0.8027, 0.5247, 0.981], ["O", 0.8927, 0.1357, 0.5793], ["Si", 0.3836, 0.4432, 0.3268], ["La", 0.2402, 0.7199, 0.2318], ["O", 0.2684, 0.5622, 0.6535], ["La", 0.406, 0.2797, 0.8199], ["Si", 0.4335, 0.1469, 0.0771], ["O", 0.56, 0.7059, 0.4105], ["O", 0.5785, 0.6668, 0.6545], ["O", 0.2517, 0.8121, 0.4136], ["O", 0.2948, 0.3524, 0.2639], ["Si", 0.3122, 0.4444, 0.5913], ["La", 0.7874, 0.182, 0.7733], ["O", 0.6815, 0.541, 0.5035], ["O", 0.894, 0.0127, 0.3247], ["La", 0.5743, 0.1786, 0.359], ["La", 0.785, 0.9696, 0.5126], ["La", 0.3098, 0.9679, 0.864], ["O", 0.1865, 0.9586, 0.2018], ["Si", 0.6366, 0.6738, 0.524], ["O", 0.2546, 0.7918, 0.7768], ["La", 0.8774, 0.1964, 0.2165], ["La", 0.1718, 0.762, 0.6004], ["O", 0.32, 0.47, 0.4519], ["La", 0.3555, 0.4775, 0.0514], ["O", 0.977, 0.7848, 0.4168], ["O", 0.0422, 0.0905, 0.092], ["La", 0.9629, 0.5146, 0.1543], ["O", 0.7532, 0.3081, 0.6076], ["O", 0.6361, 0.9855, 0.3721], ["O", 0.7808, 0.3906, 0.1943], ["O", 0.7437, 0.7647, 0.5306], ["Si", 0.5024, 0.0484, 0.6186], ["La", 0.5287, 0.7478, 0.0677], ["O", 0.4305, 0.3915, 0.6404], ["O", 0.342, 0.6634, 0.9909], ["O", 0.1308, 0.6004, 0.1003], ["O", 0.203, 0.353, 0.597], ["O", 0.37, 0.5615, 0.2549], ["La", 0.1084, 0.1509, 0.6223], ["O", 0.4674, 0.2773, 0.0372], ["La", 0.6521, 0.3656, 0.0246], ["La", 0.8567, 0.7094, 0.7063], ["O", 0.048, 0.6662, 0.7375], ["O", 0.6982, 0.1532, 0.1182], ["O", 0.6278, 0.2946, 0.8214], ["O", 0.4434, 0.0854, 0.7409], ["O", 0.7157, 0.0423, 0.9117], ["O", 0.4528, 0.1062, 0.5006], ["O", 0.6434, 0.07, 0.6361], ["O", 0.1425, 0.905, 0.9809], ["O", 0.9923, 0.8618, 0.1501], ["La", 0.117, 0.7024, 0.9254], ["O", 0.4288, 0.1326, 0.2167], ["La", 0.0983, 0.2462, 0.9266], ["La", 0.0828, 0.955, 0.3851], ["O", 0.849, 0.3135, 0.938], ["La", 0.4569, 0.8807, 0.3944], ["O", 0.0008, 0.2678, 0.7551], ["La", 0.8152, 0.8442, 0.2401], ["O", 0.75, 0.6928, 0.1103], ["O", 0.8201, 0.9001, 0.7073], ["O", 0.8554, 0.6247, 0.3152], ["Si", 0.847, 0.2566, 0.5181], ["O", 0.511, 0.3889, 0.3422], ["O", 0.2504, 0.3642, 0.9169], ["Si", 0.7864, 0.6703, 0.9771], ["O", 0.1103, 0.953, 0.584], ["O", 0.476, 0.4793, 0.869], ["O", 0.6903, 0.7072, 0.8827], ["O", 0.0162, 0.4667, 0.9113], ["O", 0.5181, 0.0528, 0.0162], ["O", 0.1367, 0.1624, 0.3959], ["O", 0.4756, 0.8358, 0.888], ["La", 0.4156, 0.657, 0.7947], ["O", 0.679, 0.9184, 0.1028], ["O", 0.7809, 0.2247, 0.3978], ["La", 0.12, 0.3816, 0.3902], ["O", 0.4173, 0.8125, 0.2107], ["O", 0.2065, 0.1377, 0.7969], ["Si", 0.6597, 0.0412, 0.0402], ["O", 0.9614, 0.3372, 0.5041], ["O", 0.8402, 0.4842, 0.7644], ["Si", 0.0855, 0.9538, 0.0995], ["O", 0.91, 0.7151, 0.9335]]}, "structure_after_r2scan": {"lattice_angstrom": [[11.478, 0.233, -0.207], [0.233, 11.283, 0.048], [-0.207, 0.048, 11.87]], "sites_fractional": [["La", 0.6249, 0.4245, 0.6706], ["O", 0.021, 0.5652, 0.5021], ["O", 0.0795, 0.5971, 0.3047], ["Si", 0.9785, 0.6442, 0.392], ["La", 0.9833, 0.451, 0.6596], ["La", 0.6048, 0.9457, 0.8142], ["Si", 0.8708, 0.4517, 0.8934], ["La", 0.67, 0.5199, 0.2948], ["O", 0.5585, 0.5295, 0.1116], ["O", 0.3022, 0.1246, 0.0177], ["O", 0.0444, 0.3346, 0.2048], ["La", 0.2149, 0.1668, 0.2125], ["O", 0.5523, 0.9179, 0.6033], ["O", 0.7953, 0.532, 0.9841], ["O", 0.8927, 0.1185, 0.5709], ["Si", 0.3841, 0.4419, 0.3342], ["La", 0.2338, 0.7264, 0.2259], ["O", 0.2917, 0.574, 0.6493], ["La", 0.4078, 0.2745, 0.8216], ["Si", 0.4312, 0.1483, 0.0717], ["O", 0.5867, 0.7014, 0.418], ["O", 0.591, 0.6462, 0.6525], ["O", 0.2483, 0.8023, 0.4121], ["O", 0.2971, 0.351, 0.2695], ["Si", 0.3073, 0.4451, 0.5926], ["La", 0.8059, 0.1694, 0.7771], ["O", 0.7051, 0.5233, 0.506], ["O", 0.888, 0.0204, 0.3286], ["La", 0.5708, 0.1679, 0.3579], ["La", 0.7619, 0.9624, 0.5255], ["La", 0.2817, 0.9566, 0.8681], ["O", 0.1838, 0.9569, 0.206], ["Si", 0.6593, 0.6586, 0.5325], ["O", 0.2397, 0.7807, 0.7772], ["La", 0.8789, 0.2062, 0.2261], ["La", 0.1548, 0.7459, 0.597], ["O", 0.3193, 0.465, 0.4552], ["La", 0.35, 0.4776, 0.0621], ["O", 0.9786, 0.783, 0.4237], ["O", 0.0395, 0.0923, 0.0866], ["La", 0.966, 0.5214, 0.1456], ["O", 0.7941, 0.3179, 0.6213], ["O", 0.6368, 0.9678, 0.3649], ["O", 0.788, 0.3956, 0.1871], ["O", 0.7668, 0.7474, 0.556], ["Si", 0.5039, 0.0576, 0.5946], ["La", 0.5238, 0.7487, 0.071], ["O", 0.421, 0.3711, 0.6418], ["O", 0.3488, 0.6616, 0.9843], ["O", 0.1478, 0.5851, 0.0875], ["O", 0.1886, 0.3696, 0.5992], ["O", 0.3718, 0.5633, 0.2626], ["La", 0.1154, 0.1521, 0.6172], ["O", 0.4632, 0.2826, 0.037], ["La", 0.648, 0.3717, 0.0142], ["La", 0.83, 0.7338, 0.7461], ["O", 0.0174, 0.6622, 0.7263], ["O", 0.6894, 0.162, 0.1383], ["O", 0.6301, 0.272, 0.8101], ["O", 0.4509, 0.0818, 0.7195], ["O", 0.7359, 0.059, 0.9387], ["O", 0.4233, 0.0747, 0.4794], ["O", 0.6222, 0.1315, 0.5732], ["O", 0.1356, 0.8871, 0.9944], ["O", 0.9881, 0.8644, 0.1638], ["La", 0.1184, 0.678, 0.9139], ["O", 0.4301, 0.1272, 0.206], ["La", 0.1036, 0.256, 0.9224], ["La", 0.0812, 0.9581, 0.3874], ["O", 0.847, 0.3172, 0.9314], ["La", 0.4545, 0.8654, 0.3989], ["O", 0.9991, 0.2571, 0.7529], ["La", 0.8071, 0.8521, 0.2536], ["O", 0.7499, 0.6931, 0.1234], ["O", 0.7872, 0.939, 0.7268], ["O", 0.8597, 0.6188, 0.3196], ["Si", 0.8491, 0.2472, 0.5156], ["O", 0.5152, 0.3859, 0.3521], ["O", 0.2528, 0.3743, 0.9133], ["Si", 0.7839, 0.6816, 0.994], ["O", 0.1181, 0.9527, 0.584], ["O", 0.4957, 0.4718, 0.8645], ["O", 0.6861, 0.7357, 0.9037], ["O", 0.0084, 0.4712, 0.9081], ["O", 0.5252, 0.063, 0.0048], ["O", 0.1399, 0.1626, 0.3887], ["O", 0.4608, 0.8448, 0.8849], ["La", 0.4263, 0.6529, 0.7952], ["O", 0.6755, 0.9222, 0.1095], ["O", 0.7676, 0.2404, 0.4017], ["La", 0.1219, 0.3887, 0.39], ["O", 0.4194, 0.8106, 0.2146], ["O", 0.2137, 0.1396, 0.7933], ["Si", 0.6659, 0.0522, 0.0538], ["O", 0.9684, 0.316, 0.4919], ["O", 0.8159, 0.5, 0.7727], ["Si", 0.0785, 0.9506, 0.1049], ["O", 0.9113, 0.7162, 0.955]]}, "run_times": ["r²SCAN and HSE06 on the channel's crystal in our DFT code (8 atoms): 8 s on 16 vCPUs (Intel Xeon).", "melt, quench and vibrations of the glass with PET-MAD, 6 runs (98 atoms): 1,743 to 2,119 s each on 4 vCPUs (AMD EPYC).", "r²SCAN relaxation of the glass in our DFT code, 6 runs (98 atoms): 202 to 848 s each on 16 vCPUs (AMD EPYC, Intel Xeon).", "levels of the glass in our DFT code, once with HSE06 and twice with dielectric-dependent PBE0, 6 runs (98 atoms): 207 to 514 s each on 16 vCPUs (AMD EPYC).", "melt and quench of the insulator on the channel with PET-MAD, 10 runs (270 atoms): 756 to 2,192 s each on 16 vCPUs (AMD EPYC, Intel Xeon).", "r²SCAN relaxation of the stack in our DFT code, 10 runs (366 atoms): 169 to 411 s each on 16 vCPUs (AMD EPYC, Intel Xeon)."]}